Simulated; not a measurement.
{"formula": "AgAlTeSe", "space_group": "Cc", "property": "phonon spectrum", "method": {"name": "harmonic phonons by finite displacements in r²SCAN+rVV10", "program": "The DFT code for the forces and phonopy 4.13 for the interpolation, with our own scripts for the force constants and sums", "known_error": "In our tests of r²SCAN on insulators without moments, the highest optical frequency at Γ, without any longitudinal shift, was typically 1.3% from the measured one (91 crystals) and the entropy at 298 K 1.2% (62), with nine in ten within about 6 and 4%, but one soft polar mode was 30% too low."}, "notes": ["The force constants are from frozen waves at 6 distinct wavevectors, on a superlattice that is at least 12 Å across.", "The LO–TO splitting is from Born charges and ε∞ found by perturbation theory with r²SCAN.", "The optical frequencies at Γ are without the shift of the longitudinal modes.", "The sums over the modes are given whether or not the crystal survives to each temperature, and leave out anharmonicity and thermal expansion.", "An instability between the calculated wavevectors could be missed, as could a weak one to a uniform strain.", "The Debye temperature is that of a Debye spectrum with the same mean frequency, and can lie far from the usual one, which rests on the sound waves.", "The dispersion's lines are in the reciprocal axes of the conventional cell, and run from Γ up to the wave that doubles the primitive cell. A point with * is interpolated, which is least sure for the lowest branches, and can make a real mode imaginary. At ζ = 0 the longitudinal modes have their shift for that direction.", "Wavevectors q are in the reciprocal axes of the conventional cell. After ≡ comes the shortest equivalent one.", "The values leave out spin–orbit coupling.", "The remaining notes are on the crystal's structure and ground state.", "r²SCAN+rVV10 puts Cu's and Ag's filled d levels too high, so such a compound's gap is typically 0.6 to 1.1 eV too narrow, and can close."], "structure": {"cell": {"a": 8.705, "b": 8.71, "c": 7.09, "beta": 126.13}, "sites": [["Ag", "4a", 0, 0.1357, 0], ["Al", "4a", 0.023, 0.3859, 0.4986], ["Te", "4a", 0.1528, 0.1362, 0.7495], ["Se", "4a", 0.1247, 0.3927, 0.2487]], "relaxed_in": "r²SCAN+rVV10", "starting_structure": "a calculated one from the Open Quantum Materials Database"}, "values": {"has_imaginary_modes": false, "highest_frequency_cm-1": 369, "optical_frequencies_at_gamma_cm-1": [28, 28, 56, 59, 83, 84, 125, 128, 133, 133, 150, 155, 155, 157, 184, 295, 316, 325, 331, 341, 355], "highest_longitudinal_frequency_at_gamma_cm-1": 369, "frequencies_at_zone_boundary_cm-1": {"q = (0, 0, 1/2)": [27, 27, 44, 44, 47, 47, 72, 72, 110, 110, 126, 126, 134, 134, 153, 153, 171, 171, 305, 305, 341, 341, 364, 364], "q = (1/2, 1/2, 1/2)": [28, 33, 39, 48, 55, 63, 70, 82, 107, 111, 119, 123, 129, 139, 156, 158, 166, 177, 295, 315, 325, 342, 352, 365], "q = (1, 0, 0) ≡ (0, 1, 0)": [30, 30, 35, 39, 44, 46, 72, 82, 108, 112, 125, 131, 133, 139, 149, 154, 173, 179, 298, 328, 332, 341, 341, 366], "q = (1, 0, 1/2)": [30, 30, 37, 37, 45, 45, 75, 75, 112, 112, 130, 130, 135, 135, 152, 152, 175, 175, 309, 309, 337, 337, 358, 358], "q = (1/2, 1/2, 0)": [31, 33, 39, 45, 54, 62, 76, 84, 97, 106, 119, 123, 124, 153, 155, 158, 164, 180, 302, 314, 331, 337, 345, 364]}, "dispersion_cm-1": {"(ζ, 0, 0)": {"ζ = 0": [0, 0, 0, 28, 28, 56, 59, 83, 85, 125, 129, 133, 134, 150, 155, 157, 159, 184, 312, 316, 325, 332, 353, 355], "ζ = 1/4*": [18, 21, 26, 33, 44, 54, 61, 81, 83, 121, 126, 130, 133, 150, 155, 158, 159, 183, 310, 311, 330, 332, 354, 355], "ζ = 1/2*": [27, 32, 32, 41, 51, 53, 75, 82, 89, 116, 121, 126, 132, 150, 153, 156, 165, 182, 306, 309, 333, 336, 353, 358], "ζ = 3/4*": [29, 31, 38, 42, 47, 50, 70, 81, 106, 113, 121, 128, 131, 144, 151, 153, 171, 181, 301, 317, 334, 340, 347, 362], "ζ = 1": [30, 30, 35, 39, 44, 46, 72, 82, 108, 112, 125, 131, 133, 139, 149, 154, 173, 179, 298, 328, 332, 341, 341, 366]}, "(0, ζ, 0)": {"ζ = 0": [0, 0, 0, 28, 29, 56, 59, 84, 84, 127, 128, 133, 133, 152, 155, 155, 157, 184, 295, 317, 331, 340, 341, 367], "ζ = 1/4*": [16, 20, 28, 32, 35, 57, 62, 81, 85, 122, 125, 130, 134, 152, 154, 157, 159, 183, 296, 317, 331, 338, 344, 366], "ζ = 1/2*": [27, 29, 35, 36, 54, 60, 70, 77, 84, 115, 122, 127, 134, 148, 155, 158, 163, 182, 298, 321, 331, 336, 347, 365], "ζ = 3/4*": [31, 33, 34, 39, 48, 53, 71, 82, 96, 113, 125, 126, 133, 143, 152, 156, 169, 180, 299, 326, 331, 336, 346, 365], "ζ = 1": [30, 30, 35, 39, 44, 46, 72, 82, 108, 112, 125, 131, 133, 139, 149, 154, 173, 179, 298, 328, 332, 341, 341, 366]}, "(0, 0, ζ)": {"ζ = 0": [0, 0, 0, 28, 28, 56, 59, 83, 84, 125, 128, 133, 135, 150, 155, 156, 159, 184, 307, 316, 325, 338, 355, 355], "ζ = 1/8*": [9, 11, 25, 30, 30, 55, 60, 82, 83, 125, 128, 132, 135, 149, 153, 156, 159, 183, 306, 313, 329, 339, 356, 356], "ζ = 1/4*": [18, 21, 34, 35, 42, 51, 67, 80, 82, 124, 127, 132, 135, 145, 151, 156, 162, 180, 305, 309, 334, 342, 358, 359], "ζ = 3/8*": [25, 25, 41, 42, 44, 48, 73, 75, 92, 122, 126, 128, 134, 137, 152, 155, 166, 175, 304, 306, 338, 343, 362, 363], "ζ = 1/2": [27, 27, 44, 44, 47, 47, 72, 72, 110, 110, 126, 126, 134, 134, 153, 153, 171, 171, 305, 305, 341, 341, 364, 364]}}, "density_of_states": {"bin_width_cm-1": 20, "percent_of_modes": [0, 13, 11, 7, 4, 6, 13, 12, 7, 1, 0, 0, 0, 0, 2, 6, 8, 6, 4]}, "mean_frequency_cm-1": 158, "mean_frequency_by_element_cm-1": {"Ag": 76, "Al": 295, "Te": 111, "Se": 149}, "debye_temperature_of_the_mean_frequency_K": 302, "widest_gap_cm-1": 109, "branch_groups": [{"branches": 18, "range_cm-1": [0, 184], "kinetic_energy_percent": {"Ag": 33, "Te": 31, "Se": 30}}, {"branches": 6, "range_cm-1": [293, 369], "kinetic_energy_percent": {"Al": 84, "Se": 10}}], "zero_point_energy_meV_per_atom": 29.3, "vibrational_free_energy_meV_per_atom": {"50 K": 28, "100 K": 21, "200 K": -4, "298 K": -40, "600 K": -194, "1000 K": -456}, "vibrational_entropy_J_per_K_mol_atoms": {"50 K": 7.9, "100 K": 17.3, "200 K": 30.7, "298 K": 39.7, "600 K": 56.5, "1000 K": 69.1}, "isochoric_heat_capacity_J_per_K_mol_atoms": {"50 K": 10.3, "100 K": 16.7, "200 K": 21.7, "298 K": 23.3, "600 K": 24.5, "1000 K": 24.8}, "isochoric_specific_heat_at_298_K_J_per_g_K": 0.273, "mean_on_site_force_constant_N_per_m": {"Ag": 50, "Al": 152, "Te": 126, "Se": 132}, "rms_displacement_along_one_axis_at_298_K_Å": {"Ag": 0.179, "Al": 0.119, "Te": 0.127, "Se": 0.127}, "rms_displacement_along_one_axis_at_0_K_Å": {"Ag": 0.054, "Al": 0.054, "Te": 0.042, "Se": 0.046}, "rms_displacement_by_axis_at_298_K_Å": {"Ag": {"a": 0.177, "b": 0.177, "c": 0.178}, "Al": {"a": 0.122, "b": 0.118, "c": 0.117}, "Te": {"a": 0.124, "b": 0.121, "c": 0.141}, "Se": {"a": 0.126, "b": 0.122, "c": 0.115}}}, "ground_state": {"method": "r²SCAN+rVV10", "program": "dft", "energy_above_hull_meV_per_atom": 25, "magnetic_order": "none"}, "notes_on_the_results": {"notes": ["The zone's boundary is listed only where a wave doubles the cell. The softest mode there has 61% of its kinetic energy on Ag, 26% on Te and 12% on Se. Ag moves furthest."]}, "run_times": {"this_property": ["r²SCAN+rVV10 single point (8 atoms, 128 k-points): 22 s on 4 vCPUs (AMD EPYC).", "r²SCAN+rVV10 single point, 110 runs: from 8 s (8 atoms, 128 k-points) to 37 s (16 atoms, 64 k-points) on 16 vCPUs (AMD EPYC), summing to 36 min.", "r²SCAN DFPT permittivity and Born charges with their ground state (8 atoms, 75 k-points, 6×6×6 k-mesh for the density and further k-points of its own for the field's response): 1.9 min on 16 vCPUs (AMD EPYC).", "phonopy, phonon spectrum and thermal properties from given force constants (8 atoms): 3 s on 4 vCPUs (AMD EPYC).", "phonopy, phonon density of states from given force constants (8 atoms): 3 s on 4 vCPUs (AMD EPYC).", "phonopy, phonon dispersion from given force constants (8 atoms): 2 s on 4 vCPUs (AMD EPYC).", "Together these used 10 vCPU-hours."]}}